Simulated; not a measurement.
{"formula": "BaGaAl", "space_group": "P4/nmm", "property": "plasma frequency and Fermi velocity", "method": {"name": "r²SCAN", "program": "The DFT code and BoltzTraP2 26.3.1", "known_error": "In our tests on 28 metals, its plasma frequencies missed the measured ones by 13% in the median and were mostly too high, most of all in the magnets Fe and FeSn, at 1.7 and 2.6 times the measured."}, "notes": ["BoltzTraP2 interpolated the bands from 14865 irreducible k-points. The sums over the Fermi surface are at 300 K, without spin–orbit coupling. The plasma frequency is Drude's, unscreened. All electrons are taken to have one mean free path λ, which isn't calculated. Correlations that make electrons heavier are left out."], "caution": "The crystal's structure or ground state is in some doubt; see the notes after the results.", "values": {"plasma_frequency_eV": 2.6, "rms_fermi_velocity_1e5_m_per_s": 6.79, "resistivity_times_mean_free_path_1e-16_ohm_m2": 52.1, "lowest_plasma_frequency_eV": 0.97, "highest_plasma_frequency_eV": 3.11, "resistivity_times_mean_free_path_along_best_axis_1e-16_ohm_m2": 37.4, "resistivity_times_mean_free_path_along_worst_axis_1e-16_ohm_m2": 246}, "structure": {"origin_choice": 2, "cell": {"a": 4.494, "c": 8.287}, "sites": [["Ba", "2c", 0.25, 0.25, 0.3196], ["Ga", "2c", 0.25, 0.25, 0.8131], ["Al", "2a", 0.75, 0.25, 0]], "relaxed_in": "r²SCAN", "starting_structure": "a calculated one from the Alexandria database"}, "ground_state": {"method": "r²SCAN", "program": "dft", "energy_above_hull_meV_per_atom": 0, "magnetic_order": "none"}, "notes_on_the_results": {"notes": ["The plasma frequency is 3.11 eV in the ab plane and 0.97 along c, with a root mean square of 2.60. On their own k-mesh, these sums have 0.16 states per eV and atom at the Fermi level.", "The resistivity times λ is 37.4 × 10⁻¹⁶ Ω m² in the ab plane and 246 along c, with a harmonic mean of 52.1.", "The remaining notes are on the crystal's structure and ground state.", "Learned potentials relaxed some other structures of this formula and put them higher, and DFT didn't calculate them, so one may still be lower."]}, "run_times": {"this_property": ["r²SCAN single point with band energies, 2 runs (6 atoms, 294 k-points): 11 s (bands at 56 k-points) and 14 s (bands at 126 k-points) on 4 vCPUs (AMD EPYC).", "r²SCAN single point with band energies, 15 runs (6 atoms, 294 k-points): from 6 s (bands at 320 k-points) to 38 s (bands at 3,716 k-points) on 16 vCPUs, summing to 5.0 min.", "BoltzTraP2, band interpolation and Boltzmann transport, 5 runs (6 atoms, 4 bands): from 3 s (56 irreducible k-points) to 24 s (1,920 irreducible k-points) on 4 vCPUs (Intel Xeon), summing to 40 s.", "BoltzTraP2, band interpolation and Boltzmann transport, 2 runs (6 atoms, 4 bands): 2.6 min (5,313 irreducible k-points) and 19 min (14,865 irreducible k-points) on 32 vCPUs.", "Together these used 13 vCPU-hours."]}}